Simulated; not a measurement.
{"formula": "CsBr", "space_group": "Pm-3m", "property": "sound speeds, the Debye temperature, and rough estimates of the thermal conductivity", "method": {"name": "Christoffel's equation for sound, starting from the crystal as relaxed in LAK", "program": "VASP 6.6.1", "run_in": "LAK", "by_quantity": ["Debye temperature, longitudinal speed of sound, transverse speed of sound: LAK, from the elastic constants"], "in_general": "The elastic constants, from strained cells in the ground state's own method, give the speeds and the Debye temperature. Cahill's model gives the conductivity of a glass, and Slack's formula a rough one for the crystal, with no scattering calculated and the anharmonicity guessed from Poisson's ratio. In our test on 51 measured crystals, with r²SCAN's elastic constants, Slack's was typically off by a factor of 2.6, either way. The ground state's own program gives the stresses. Our own scripts fit the elastic constants to them, and apply the published formulas."}, "structure": {"cell": {"a": 4.321}, "sites": [["Cs", "1a", 0, 0, 0], ["Br", "1b", 0.5, 0.5, 0.5]], "relaxed_in": "LAK", "starting_structure": "a measured one from the Crystallography Open Database"}, "values": {"longitudinal_sound_speed_of_a_polycrystal_in_km/s": 2.73, "shear_sound_speed_of_a_polycrystal_in_km/s": 1.52, "Debye_mean_of_the_sound_speeds_in_km/s": 1.7, "highest_sound_speed_in_any_direction_in_km/s": 2.79, "lowest_sound_speed_in_any_direction_in_km/s": 1.48, "acoustic_impedance_of_a_polycrystal_in_MRayl": 12.0, "Debye_temperature_from_the_elastic_constants_in_K": 147, "least_lattice_thermal_conductivity_at_300_K_by_Cahill's_model_in_W/(m_K)": 0.27, "lattice_thermal_conductivity_at_300_K_by_Slack's_formula_in_W/(m_K)": 2.9}, "notes_on_the_results": {"notes": ["Sound, from the elastic constants by VASP's LAK: in a polycrystal 2.73 km/s lengthwise and 1.52 in shear, from a bulk modulus of 19.1 GPa, a shear modulus of 10.2 GPa and a density of 4.38 g/cm³. Its acoustic impedance is 12.0 MRayl.", "The three waves' speeds in km/s are 2.79, 1.48 and 1.48 along a. Over all directions they range from 1.48 to 2.79.", "Debye temperature: 147 K, from a mean speed of 1.70 km/s, which is over the single crystal's directions and weights the slowest waves most.", "Cahill's model gives 0.27 W/(m K) at 300 K for the conductivity that its lattice would have as a glass, which is roughly the least that it could have.", "Slack's formula gives 2.9 W/(m K) at 300 K, for 2 atoms in the primitive cell and a Grüneisen parameter of 1.62, which is only guessed from Poisson's ratio, 0.27. No scattering of phonons was calculated."]}, "run_times": {"this_calculation": ["The learned potential PET-OMat, finite-difference Hessian to precondition DFT's relaxation, 2 runs (2 atoms): 1 s each on 4 vCPUs (AMD EPYC).", "VASP, LAK relaxation in a fixed cell for the elastic constants, 2 runs (2 atoms, 256 k-points, 1 step): 35 to 38 s each on 4 vCPUs (AMD EPYC).", "Together these used 5.0 vCPU-minutes."]}}